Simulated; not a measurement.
{"formula": "CaSn2O5", "space_group": "P-1", "property": "band gap under pressure", "method": {"name": "r²SCAN, from cells of slightly less and more volume with the shape and atoms relaxed, at 0 K", "program": "dft", "known_error": "In our tests of r²SCAN on nine mostly stiff crystals without moments, the gap's dE/d ln V was on average 1.0 eV from the measured one and its dE/dP 7 meV per GPa, though a soft crystal's error per GPa can be many times that."}, "notes": ["The slopes leave out spin–orbit coupling, which can change them.", "The remaining notes are on the crystal's structure and ground state.", "The gap of an oxide of Zn, Cd, In or tetravalent Sn in r²SCAN is often half the real one."], "caution": "The crystal's structure or ground state is in some doubt; see the notes after the results.", "values": {"gap_slope_with_pressure_meV_per_GPa": 48.1, "gap_slope_with_log_volume_eV": -7.05, "least_direct_gap_slope_with_log_volume_eV": -7.53, "hydrostatic_bulk_modulus_GPa": 147}, "structure": {"cell": {"a": 5.417, "b": 6.108, "c": 7.461, "alpha": 108.29, "beta": 92.13, "gamma": 114.24}, "sites": [["Ca", "2i", 0.3464, 0.7024, 0.2499], ["Sn", "1a", 0, 0, 0], ["Sn", "1b", 0, 0, 0.5], ["Sn", "2i", 0.3706, 0.7363, 0.7628], ["O", "2i", 0.0256, 0.669, 0.871], ["O", "2i", 0.2032, 0.0309, 0.2626], ["O", "2i", 0.263, 0.8581, 0.5656], ["O", "2i", 0.3036, 0.371, 0.6477], ["O", "2i", 0.407, 0.1786, 0.9767]], "relaxed_in": "r²SCAN", "starting_structure": "a guess, made by putting other elements into another crystal's structure, and relaxing or resizing it with learned potentials"}, "ground_state": {"method": "r²SCAN", "program": "dft", "energy_above_hull_meV_per_atom": 68, "band_gap_eV": 2.5, "band_gap_with_spin_orbit_eV": 2.5, "magnetic_order": "none"}, "notes_on_the_results": {"notes": ["With 2% less and more volume (steps of 0.02 in ln V), and the shape and atoms relaxed, the pressure changes by +3.07 and −2.80 GPa, which is a bulk modulus of 147 GPa. Each 1% of volume changes a by 0.24%, b by 0.38% and c by 0.39%, and the angles too.", "The r²SCAN gap changes by +143 meV when squeezed and by −139 meV when stretched, so dE/d ln V is −7.05 eV and dE/dP is 48.1 meV per GPa.", "The least direct gap changes by +152 meV when squeezed and by −149 meV when stretched, so its dE/d ln V is −7.53 eV and its dE/dP is 51.4 meV per GPa.", "The remaining notes are on the crystal's structure and ground state.", "Learned potentials relaxed some other structures of this formula and put them higher, and DFT didn't calculate them, so one may still be lower."]}, "run_times": {"this_property": ["r²SCAN relaxation in a fixed cell, 11 runs (16 atoms, 192 k-points): from 21 s (3 steps) to 34 s (5 steps) on 16 vCPUs (AMD EPYC), summing to 5.0 min.", "r²SCAN single point with band energies, 3 runs (16 atoms, 60 k-points, bands at 95 k-points): 9 to 11 s each on 16 vCPUs (AMD EPYC), summing to 30 s.", "Together these used 87 vCPU-minutes."]}}